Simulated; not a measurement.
{"formula": "La4IrTe2S", "space_group": "P2/m", "property": "plasma frequency and Fermi velocity", "method": {"name": "r²SCAN+rVV10", "program": "The DFT code and BoltzTraP2 26.3.1", "known_error": "In our tests on 28 metals, its plasma frequencies missed the measured ones by 13% in the median and were mostly too high, most of all in the magnets Fe and FeSn, at 1.7 and 2.6 times the measured."}, "notes": ["BoltzTraP2 interpolated the bands from 666 irreducible k-points. The sums over the Fermi surface are at 300 K, without spin–orbit coupling. The plasma frequency is Drude's, unscreened. All electrons are taken to have one mean free path λ, which isn't calculated. Correlations that make electrons heavier are left out."], "structure": {"cell": {"a": 7.62, "b": 4.264, "c": 7.873, "beta": 109.45}, "sites": [["La", "2m", 0.2603, 0, 0.778], ["La", "2n", 0.2192, 0.5, 0.2057], ["Ir", "1a", 0, 0, 0], ["Te", "1f", 0, 0.5, 0.5], ["Te", "1g", 0.5, 0, 0.5], ["S", "1e", 0.5, 0.5, 0]], "relaxed_in": "r²SCAN+rVV10", "starting_structure": "a calculated one from the Alexandria database"}, "values": {"plasma_frequency_eV": 2.32, "rms_fermi_velocity_1e5_m_per_s": 2.96, "resistivity_times_mean_free_path_1e-16_ohm_m2": 28.6, "lowest_plasma_frequency_eV": 1.84, "highest_plasma_frequency_eV": 2.69, "resistivity_times_mean_free_path_along_best_axis_1e-16_ohm_m2": 21.7, "resistivity_times_mean_free_path_along_worst_axis_1e-16_ohm_m2": 41.4}, "ground_state": {"method": "r²SCAN+rVV10", "program": "dft", "energy_above_hull_meV_per_atom": 19, "magnetic_order": "none"}, "notes_on_the_results": {"notes": ["The plasma frequency is 2.69 eV along b, 2.35 at 7° from the normal to the ab plane and 1.84 at 7° from a, with a root mean square of 2.32. On their own k-mesh, these sums have 0.71 states per eV and atom at the Fermi level.", "The resistivity times λ is 21.7 × 10⁻¹⁶ Ω m² along b, 28.8 normal to the ab plane and 41.4 along a, with a harmonic mean of 28.6."]}, "run_times": {"this_property": ["r²SCAN+rVV10 single point with band energies, 5 runs (8 atoms, 200 k-points): from 12 s (bands at 98 k-points) to 23 s (bands at 320 k-points) on 16 vCPUs (AMD EPYC), summing to 79 s.", "BoltzTraP2, band interpolation and Boltzmann transport, 3 runs (8 atoms): from 2 s (3 bands, 98 irreducible k-points) to 3 s (4 bands, 666 irreducible k-points) on 4 vCPUs (AMD EPYC), summing to 7 s.", "Together these used 22 vCPU-minutes."]}}